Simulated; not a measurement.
{"formula": "Y3Mg3PtCuAu", "space_group": "P-6", "property": "plasma frequency and Fermi velocity", "method": {"name": "r²SCAN", "program": "The DFT code and BoltzTraP2 26.3.1", "known_error": "In our tests on 28 metals, its plasma frequencies missed the measured ones by 13% in the median and were mostly too high, most of all in the magnets Fe and FeSn, at 1.7 and 2.6 times the measured."}, "notes": ["BoltzTraP2 interpolated the bands from 833 irreducible k-points. The sums over the Fermi surface are at 300 K, without spin–orbit coupling. The plasma frequency is Drude's, unscreened. All electrons are taken to have one mean free path λ, which isn't calculated. Correlations that make electrons heavier are left out."], "values": {"plasma_frequency_eV": 4.01, "rms_fermi_velocity_1e5_m_per_s": 4.16, "resistivity_times_mean_free_path_1e-16_ohm_m2": 13.9, "lowest_plasma_frequency_eV": 3.43, "highest_plasma_frequency_eV": 4.99, "resistivity_times_mean_free_path_along_best_axis_1e-16_ohm_m2": 8.86, "resistivity_times_mean_free_path_along_worst_axis_1e-16_ohm_m2": 19.5}, "structure": {"cell": {"a": 7.574, "c": 3.938}, "sites": [["Y", "3j", 0.3213, 0.075, 0], ["Mg", "3k", 0.0915, 0.6659, 0.5], ["Pt", "1b", 0, 0, 0.5], ["Cu", "1c", "1/3", "2/3", 0], ["Au", "1f", "2/3", "1/3", 0.5]], "relaxed_in": "r²SCAN", "starting_structure": "a calculated one from the Open Quantum Materials Database"}, "ground_state": {"method": "r²SCAN", "program": "dft", "energy_above_hull_meV_per_atom": 0, "magnetic_order": "none"}, "notes_on_the_results": {"notes": ["The plasma frequency is 3.43 eV in the ab plane and 4.99 along c, with a root mean square of 4.01. On their own k-mesh, these sums have 0.78 states per eV and atom at the Fermi level.", "The resistivity times λ is 19.5 × 10⁻¹⁶ Ω m² in the ab plane and 8.86 along c, with a harmonic mean of 13.9."]}, "run_times": {"this_property": ["r²SCAN single point with band energies (9 atoms, 270 k-points, bands at 56 k-points): 24 s on 4 vCPUs (AMD EPYC).", "r²SCAN single point with band energies, 6 runs (9 atoms, 270 k-points): from 10 s (bands at 126 k-points) to 33 s (bands at 833 k-points) on 16 vCPUs (AMD EPYC), summing to 2.3 min.", "BoltzTraP2, band interpolation and Boltzmann transport, 4 runs (9 atoms, 6 bands): from 5 s (126 irreducible k-points) to 11 s (833 irreducible k-points) on 4 vCPUs (AMD EPYC), summing to 30 s.", "Together these used 40 vCPU-minutes."]}}